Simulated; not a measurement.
{"title": "The resistivity that dilute B adds to Cu", "method": "Plane-wave PAW DFT in our DFT code, at 570 eV with a Fermi–Dirac smearing of 0.1 eV. In a small cell of 64 sites, r²SCAN relaxed each defect from one or more shaken starts with no symmetry, and the lowest end was searched for lower electronic and magnetic states in each functional but LAK, which is run without spin, and only where r²SCAN finds no moment. A moment that gains under 0.01 eV is dropped. That form, and up to two within 0.2 eV of it, were then relaxed with their symmetry held in a large cell of 216 sites at the crystal's own lattice, which chose between them. The resistivity is that of a lone defect in the infinite metal, to all orders in the large cell's self-consistent potential (on 3×3×3 k-points), and is averaged over its equivalent sites and orientations. One at.% is one defect for each 100 of the crystal's atoms. PBEsol, RPBE and LAK take the same structure, scaled to their own volume of the crystal. It's the cold, dilute limit, with no phonons, clusters or Kondo effect, and with no spin–orbit coupling unless that is named.", "our tests": "In our r²SCAN tests on about ten symmetric defects in six good metals, a denser mesh or a smearing of 0.04 eV changed the resistivity by at most 2%, and a cell of half the size by at most 4% (or 5% for one very weak scatterer). On 28 impurities' places, about twice as many fresh starts of the same kinds found nothing lower by more than about 0.01 eV, but other kinds of start often did. The functionals' spread is no bound on the error. Every guest between the sites also had a separate search, which began with it in a host atom's place. That found a lower form for about one in twelve, all in compounds, and their records give that form or tell of it. About half of all the guests between the sites also had a wider search in VASP, which led to a form lower than ours for about 4% of them, so some of the rest probably have one too. Where H, B, C, N, O, F, P, S, Cl or Ar stands for a host atom, it was also searched from farther off that site. That found a lower form or pair at about one site in five, as their records say. Other guests had that search only in a few roomy hosts. About 600 of the searched sites also had a wider search in VASP, which led to a still lower form or pair at about 4% of them, so some of the rest probably have one too.", "lab check": "This method passed its lab check on elemental metals. The main method differed from the measured residual resistivities of 67 solutes and vacancies, in 12 elemental metals, by 30% on average, where our limit for passing is 35%. The 6 vacancies were off by a factor of 1.6 on average (5 too high), and the 12 solutes in cobalt by a factor of 1.6 on average (11 too low). The worst was a magnetic solute, too low by a factor of 4.9 in r²SCAN, but within a quarter in three other functionals. The main method differed from 6 less certain values, among them Ru's only two, by a factor of 2.3 on average. We found no measurement for Rh, Ir or a compound.", "host": {"formula": "Cu", "structure": "fcc", "space group": "Fm-3m (225)", "a, b and c in r²SCAN, Å": [3.576, 3.576, 3.576]}, "defects": [{"defect": "B between the sites", "the added resistivity in the dilute limit, in µΩ·cm per at.%, as a mean over directions": {"r²SCAN": 4.74, "PBEsol": 4.6, "RPBE": 4.79, "LAK": 5.11}, "the methods' range, as % of their mean": 11, "that resistivity from the small cell, in r²SCAN": {"relaxed": 4.71}, "the relaxed defect, in r²SCAN": {"nearest atoms' distances from it, Å (and those of their sites in the perfect crystal)": ["6 Cu at 1.94 (1.79)"], "largest move of a host atom, Å": 0.15, "swelling of the crystal at a fixed number of sites, Å³, from the stress": 10.3, "Bader charge, e": -0.25}, "search": {"starts": 3, "of which ended in this form": 3}}, {"defect": "B on the Cu site", "the added resistivity in the dilute limit, in µΩ·cm per at.%, as a mean over directions": {"r²SCAN": 2.63, "PBEsol": 2.52, "RPBE": 2.75, "LAK": 2.92}, "the methods' range, as % of their mean": 15, "that resistivity from the small cell, in r²SCAN": {"relaxed": 2.62, "with the host's atoms left on their sites": 2.42}, "the relaxed defect, in r²SCAN": {"nearest atoms' distances from it, Å (and those of their sites in the perfect crystal)": ["12 Cu at 2.46 (2.53)"], "largest move of a host atom, Å": 0.06, "swelling of the crystal at a fixed number of sites, Å³, from the stress": -5.8, "Bader charge, e": -0.37}, "search": {"starts": 4, "of which ended in this form": 4}}], "where it sits": {"about": "Each place's energy over the lowest one's, in eV, with any host atom that it replaces returned to the crystal. Vibrations are left out, and this doesn't say how much dissolves.", "between the sites": {"r²SCAN": 0.0, "PBEsol": 0.0, "RPBE": 0.0}, "on the Cu site": {"r²SCAN": 0.17, "PBEsol": 0.12, "RPBE": 0.44}}, "series": ["The resistivity of B between the sites in conductors for wiring", "The resistivity of foreign atoms between the sites of Cu", "The resistivity of B in place of an atom in conductors for wiring", "The resistivity of foreign atoms on the Cu site of Cu"], "structures, in r²SCAN": {"crystal": {"primitive vectors, Å": [[0.0, 1.7879, 1.7879], [1.7879, 0.0, 1.7879], [1.7879, 1.7879, 0.0]], "atoms, Å": ["Cu 0 0 0"], "supercell, in primitive vectors": [[6, 0, 0], [0, 6, 0], [0, 0, 6]]}, "B between the sites": {"place in the crystal, Å": [1.788, 1.788, 1.788], "nearest atoms, from there": ["B 0 0 0", "Cu 0 0 -1.941", "Cu 0 -1.941 0", "Cu 1.941 0 0", "Cu -1.941 0 0", "Cu 0 1.941 0", "Cu 0 0 1.941", "Cu -1.801 -1.801 -1.801", "Cu 1.801 1.801 -1.801", "Cu 1.801 -1.801 1.801", "Cu 1.801 1.801 1.801", "Cu -1.801 -1.801 1.801", "Cu -1.801 1.801 -1.801", "Cu -1.801 1.801 1.801", "Cu 1.801 -1.801 -1.801"]}, "B on the Cu site": {"place in the crystal, Å": [0.0, 0.0, 0.0], "nearest atoms, from there": ["B 0 0 0", "Cu 1.743 1.743 0", "Cu -1.743 -1.743 0", "Cu 1.743 0 1.743", "Cu 0 -1.743 1.743", "Cu -1.743 0 -1.743", "Cu 0 1.743 -1.743", "Cu 0 1.743 1.743", "Cu -1.743 0 1.743", "Cu -1.743 1.743 0", "Cu 0 -1.743 -1.743", "Cu 1.743 0 -1.743", "Cu 1.743 -1.743 0", "Cu 0 0 3.594", "Cu 0 3.594 0", "Cu -3.594 0 0", "Cu 3.594 0 0", "Cu 0 -3.594 0", "Cu 0 0 -3.594"]}}, "run_times": ["r²SCAN relaxation of the perfect crystal in our DFT code (1 atoms): 4 s on 8 vCPUs (AMD EPYC).", "r²SCAN relaxations from several starts, without symmetry, in our DFT code, 2 runs (64 to 65 atoms): 687 to 1,164 s each on 16 vCPUs (AMD EPYC).", "r²SCAN search for lower electronic states in our DFT code, 2 runs (64 to 65 atoms): 269 to 354 s each on 16 vCPUs (AMD EPYC).", "PBEsol stresses of the perfect crystal, for its volume, in our DFT code (1 atoms): 5 s on 8 vCPUs (AMD EPYC).", "PBEsol search for lower electronic states in our DFT code, 2 runs (64 to 65 atoms): 98 to 124 s each on 16 vCPUs (AMD EPYC).", "RPBE stresses of the perfect crystal, for its volume, in our DFT code (1 atoms): 6 s on 8 vCPUs (AMD EPYC).", "RPBE search for lower electronic states in our DFT code, 2 runs (64 to 65 atoms): 105 to 230 s each on 16 vCPUs (AMD EPYC, Intel Xeon).", "r²SCAN relaxation in our DFT code, 3 runs (216 to 217 atoms): 97 to 386 s each on 16 vCPUs (AMD EPYC).", "r²SCAN residual resistivity in our DFT code, 5 runs (64 to 217 atoms): 34 to 303 s each on 16 vCPUs (AMD EPYC).", "PBEsol residual resistivity in our DFT code, 2 runs (216 to 217 atoms): 192 to 255 s each on 16 vCPUs (AMD EPYC).", "RPBE residual resistivity in our DFT code, 2 runs (216 to 217 atoms): 196 to 274 s each on 16 vCPUs (AMD EPYC).", "LAK stresses of the perfect crystal, for its volume, in our DFT code (1 atoms): 6 s on 8 vCPUs (AMD EPYC).", "LAK residual resistivity in our DFT code, 2 runs (216 to 217 atoms): 267 to 286 s each on 16 vCPUs (AMD EPYC).", "r²SCAN single point on the perfect supercell in our DFT code, 2 runs (64 to 216 atoms): 12 to 19 s each on 16 vCPUs (AMD EPYC).", "PBEsol single point on the perfect supercell in our DFT code (216 atoms): 17 s on 16 vCPUs (AMD EPYC).", "RPBE single point on the perfect supercell in our DFT code (216 atoms): 21 s on 16 vCPUs (AMD EPYC).", "r²SCAN stresses of the perfect crystal, for its volume, in our DFT code (1 atoms): 7 s on 8 vCPUs (AMD EPYC)."]}